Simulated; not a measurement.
{"formula": "Rh2VAl", "space_group": "P4/mmm", "property": "altermagnetism and spin splitting", "method": {"name": "r²SCAN", "program": "dft", "known_error": "Its classing of a given order agreed with a second analysis for all 137 antiferromagnets in our tests, so it is as sure as the calculated order and structure."}, "notes": ["In the calculated order, spins are opposed in half of the V–V pairs at 2.84 Å and in half at 4.02 Å. The real crystal's pattern can be another.", "The remaining notes are on the crystal's structure and ground state.", "r²SCAN can give a metal moments that are too large, or that the real one lacks, and can choose the wrong order."], "caution": "The crystal's structure or ground state is in some doubt; see the notes after the results.", "values": {"is_altermagnet": false, "largest_spin_moment_within_a_sphere_μB": 1.04}, "structure": {"cell": {"a": 2.841, "c": 6.66}, "sites": [["Rh", "2g", 0, 0, 0.2602], ["V", "1c", 0.5, 0.5, 0], ["Al", "1d", 0.5, 0.5, 0.5]], "relaxed_in": "r²SCAN", "starting_structure": "a calculated one from the Alexandria database"}, "ground_state": {"method": "r²SCAN", "program": "dft", "energy_above_hull_meV_per_atom": 23, "magnetic_order": "antiferromagnetic"}, "notes_on_the_results": {"notes": ["It isn't an altermagnet, since a translation takes one spin's atoms to the other's, which makes the two spins' bands the same at every k-point. None of the orders that were searched is one.", "The remaining notes are on the crystal's structure and ground state.", "A non-collinear magnetic order, of which none was calculated, is likely to be lower.", "In its magnetic order, a distortion shifts atoms by up to 0.04 Å, which is averaged out in the structure that is given."]}}